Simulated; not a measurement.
{"formula": "Ag2AlBS4", "space_group": "I-4", "property": "spin–orbit splittings at the band edges", "method": {"name": "r²SCAN with spin–orbit coupling", "program": "dft", "known_error": "In our tests on 11 semiconductors with no atom heavier than tellurium, r²SCAN's split-off energies were typically 5% under the measured ones (in Carrier and Wei, arXiv:cond-mat/0403409), while its gaps are usually too narrow, and its spin splittings have had only one test against measurement (Sakano et al., arXiv:1205.3005)."}, "notes": ["The bands, and so the gap, were made self-consistent with spin–orbit coupling, with no atom moved.", "Coordinates of k are in the reciprocal axes of the conventional cell.", "The remaining notes are on the crystal's structure and ground state.", "r²SCAN puts Cu's and Ag's filled d levels too high, so such a compound's gap is typically 0.6 to 1.1 eV too narrow, and can close."], "values": {"r²SCAN_gap_without_the_coupling_eV": 2.56, "r²SCAN_gap_with_the_coupling_eV": 2.54, "valence_top_at": "near k = (0.59, 0.04, 0.01)", "conduction_bottom_at": "Γ", "valence_spin_splitting_meV": 20, "conduction_spin_splitting_meV": 0, "conduction_spin_splitting_coefficient_α_eV_Å": "under 0.05"}, "structure": {"cell": {"a": 5.591, "c": 9.542}, "sites": [["Ag", "2a", 0, 0, 0], ["Ag", "2c", 0, 0.5, 0.25], ["Al", "2b", 0, 0, 0.5], ["B", "2d", 0, 0.5, 0.75], ["S", "8g", 0.1821, 0.2784, 0.6353]], "relaxed_in": "r²SCAN", "starting_structure": "a calculated one from the Alexandria database"}, "ground_state": {"method": "r²SCAN", "program": "dft", "energy_above_hull_meV_per_atom": 27, "magnetic_order": "none"}, "notes_on_the_results": {"notes": ["Without the coupling, neither edge is a threefold level that lies clear of the other bands, so no split-off energy is given.", "Spins at the valence edge: the band's two branches lie 20 meV apart. The edge is a valley away from the k-points at which time reversal makes them meet, so it has no Rashba coefficient. Of such points the band comes nearest to the edge at the zone-boundary point k = (0.5, 0, 0.5), 148 meV lower, near which its branches part by 2αk, with α of 0.25 eV Å roughly along [3 0 1], 0.06 roughly along [3 −2 −3], and next to nothing at right angles to both.", "Spins at the conduction edge: the band's two branches lie within 1 meV of each other. Near Γ they have no splitting that is linear in k, or one with a coefficient under 0.05 eV Å."]}, "run_times": {"this_property": ["r²SCAN+SOC single point with band energies (8 atoms, 4×4×4 k-mesh, with a search for the band edges): 88 s on 16 vCPUs (AMD EPYC)."]}}